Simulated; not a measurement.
{"formula": "Y6Ag5In", "space_group": "Cmmm", "property": "orbital make-up of the electronic states", "method": {"name": "r²SCAN, with Löwdin's projections of the states", "program": "our DFT code", "known_error": "In our tests on 61 crystals, our DFT code and VASP agreed within 0.05 eV on a centre and 1 point on a share nine times in ten, but another choice of orbitals often changes a share by 10 to 60% of itself, and typically moves a centre by 0.1 eV, or by 0.3 for an early metal's d and 0.7 for a metal's p."}, "notes": ["Our DFT code projects the states on free atoms' orbitals, made orthogonal by Löwdin's method, and our own script averages over energy, so counts and shares are approximate.", "A shell's centre is the mean energy of the middle 80% of its filled states, over all its element's atoms, and its marks are the means around their 10% and 90% points. Its count includes its share of the bonds, so a formally empty shell has one too.", "Energies are from the Fermi level, and states are counted down to −12 eV, or −17 for Y 4d, In 5s and In 5p. A shell may have gaps between its marks, so its centre is a mean and needn't be a level. Weight in a distant band can pull a mark far out, and the centre too.", "Densities of states are of both spins, and are converged to about 5%, except beside narrow peaks and in dips. Those at the Fermi level are averaged over about 0.1 eV, so beside a steep edge they take in its tail.", "The rest of the states lies in shells that aren't named, such as most elements' outer s, or in no orbital, as between the atoms. Most metals' empty p shells aren't projected on, so their neighbours' counts and shares take in part of that weight.", "The d shell of Y is wide enough to take in part of the neighbours' states, so its weight in the filled states and at the Fermi level can be too high.", "These states are calculated without spin–orbit coupling, which would split In 5p."], "values": {"filled_shells": {"Y 4d": {"electrons_per_atom": 2.1, "centre_eV": -1.95, "lower_mark_eV": -5.3, "upper_mark_eV": -0.3}, "Ag 4d": {"electrons_per_atom": 9.7, "centre_eV": -5.21, "lower_mark_eV": -5.5, "upper_mark_eV": -4.8}, "In 5s": {"electrons_per_atom": 1.2, "centre_eV": -5.89, "lower_mark_eV": -6.9, "upper_mark_eV": -3.3}, "In 5p": {"electrons_per_atom": 2.8, "centre_eV": -1.91, "lower_mark_eV": -4.5, "upper_mark_eV": -0.5}}, "states_at_the_fermi_level_per_eV_per_atom": 0.55, "mean_states_per_eV_per_atom_in_ranges_from_the_fermi_level": {"−1.5 to 0 eV": 0.6, "−0.3 to 0 eV": 0.51, "0 to 0.3 eV": 0.7, "0 to 1.5 eV": 0.86}, "shares_at_the_fermi_level_percent": {"Y 4d": 65, "In 5p": 8, "Ag 4d": 4, "the rest": 23}, "states_at_the_fermi_level_per_eV_per_atom_of_its_element": {"Y 4d": 0.72, "Ag 4d": 0.049, "In 5s": 0.018, "In 5p": 0.53}}, "structure": {"cell": {"a": 5.135, "b": 15.446, "c": 7.37}, "sites": [["Y", "4k", 0, 0, 0.2418], ["Y", "8n", 0, 0.3306, 0.2466], ["Ag", "2b", 0.5, 0, 0], ["Ag", "4i", 0, 0.1666, 0], ["Ag", "4j", 0, 0.1621, 0.5], ["In", "2c", 0.5, 0, 0.5]], "relaxed_in": "r²SCAN", "starting_structure": "a calculated one from the Alexandria database"}, "ground_state": {"method": "r²SCAN", "program": "our DFT code", "energy_above_hull_meV_per_atom": 4, "magnetic_order": "none"}, "notes_on_the_results": {"notes": ["Within 1.5 eV of the Fermi level the density of states, per eV and atom and averaged over about 0.1 eV, is highest (1.68) at +0.50 eV. It stays above half of that from +0.28 to +0.68 eV. Within 1.5 eV of the Fermi level it is lowest (0.16) at +0.90 eV."]}, "run_times": {"this_property": ["Our DFT code, r²SCAN single point with density of states (12 atoms, 245 k-points, 1,764-point k-mesh for the density of states): 71 s on 16 vCPUs (Intel Xeon)."]}}